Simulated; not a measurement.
{"formula": "YCuBC", "space_group": "P4/nmm", "property": "orbital make-up of the electronic states", "method": {"name": "r²SCAN, with Löwdin's projections of the states", "program": "our DFT code", "known_error": "In our tests on 61 crystals, our DFT code and VASP agreed within 0.05 eV on a centre and 1 point on a share nine times in ten, but another choice of orbitals often changes a share by 10 to 60% of itself, and typically moves a centre by 0.1 eV, or by 0.3 for an early metal's d and 0.7 for a metal's p."}, "notes": ["Our DFT code projects the states on free atoms' orbitals, made orthogonal by Löwdin's method, and our own script averages over energy, so counts and shares are approximate.", "A shell's centre is the mean energy of the middle 80% of its filled states, over all its element's atoms, and its marks are the means around their 10% and 90% points. Its count includes its share of the bonds, so a formally empty shell has one too.", "Energies are from the Fermi level, and states are counted down to −12 eV, or −17 for Y 4d, B 2p and C 2p. A shell may have gaps between its marks, so its centre is a mean and needn't be a level. Weight in a distant band can pull a mark far out, and the centre too.", "Densities of states are of both spins, and are converged to about 5%, except beside narrow peaks and in dips. Those at the Fermi level are averaged over about 0.1 eV, so beside a steep edge they take in its tail.", "The rest of the states lies in shells that aren't named, such as most elements' outer s, or in no orbital, as between the atoms. Most metals' empty p shells aren't projected on, so their neighbours' counts and shares take in part of that weight.", "The d shell of Y is wide enough to take in part of the neighbours' states, so its weight in the filled states and at the Fermi level can be too high."], "structure": {"origin_choice": 2, "cell": {"a": 3.574, "c": 7.888}, "sites": [["Y", "2c", 0.25, 0.25, 0.3387], ["Cu", "2a", 0.75, 0.25, 0], ["B", "2c", 0.25, 0.25, 0.8297], ["C", "2c", 0.25, 0.25, 0.6457]], "relaxed_in": "r²SCAN", "starting_structure": "a calculated one from the Alexandria database"}, "values": {"filled_shells": {"Y 4d": {"electrons_per_atom": 1.9, "centre_eV": null, "lower_mark_eV": null, "upper_mark_eV": -0.5}, "Cu 3d": {"electrons_per_atom": 9.6, "centre_eV": -3.52, "lower_mark_eV": -4.9, "upper_mark_eV": -2.3}, "B 2p": {"electrons_per_atom": 2.7, "centre_eV": null, "lower_mark_eV": null, "upper_mark_eV": -1.2}, "C 2p": {"electrons_per_atom": 3.3, "centre_eV": -3.15, "lower_mark_eV": -6.0, "upper_mark_eV": -1.5}}, "states_at_the_fermi_level_per_eV_per_atom": 0.23, "mean_states_per_eV_per_atom_in_ranges_from_the_fermi_level": {"−1.5 to 0 eV": 0.25, "−0.3 to 0 eV": 0.27, "0 to 0.3 eV": 0.24, "0 to 1.5 eV": 0.26}, "shares_at_the_fermi_level_percent": {"Y 4d": 31, "B 2p": 27, "C 2p": 15, "Cu 3d": 12, "the rest": 15}, "states_at_the_fermi_level_per_eV_per_atom_of_its_element": {"Y 4d": 0.3, "Cu 3d": 0.11, "B 2p": 0.25, "C 2p": 0.14}}, "ground_state": {"method": "r²SCAN", "program": "our DFT code", "energy_above_hull_meV_per_atom": 28, "magnetic_order": "none"}, "notes_on_the_results": {"notes": ["Part of Y 4d lies far down, among the s bands, which pull its lower mark down to −9.9 eV, and can pull its centre too, which comes out at −3.37 eV, so neither is given as a value.", "Part of B 2p lies far down, among the s bands, which pull its lower mark down to −9.1 eV, and can pull its centre too, which comes out at −4.38 eV, so neither is given as a value.", "Within 1.5 eV of the Fermi level the density of states, per eV and atom and averaged over about 0.1 eV, is highest (0.41) at −0.40 eV. It stays above half of that from −0.58 to +0.58 eV. Within 1.5 eV of the Fermi level it is lowest (0.18) at −0.65 eV."]}, "run_times": {"this_property": ["Our DFT code, r²SCAN single point with density of states (8 atoms, 500 k-points, 2,916-point k-mesh for the density of states): 9 s on 16 vCPUs (AMD EPYC)."]}}